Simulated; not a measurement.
{"formula": "BaPb", "space_group": "Cmcm", "property": "Seebeck coefficient against doping and temperature", "of": {"carriers": "electrons"}, "method": {"name": "Boltzmann equation at a constant relaxation time, on HSE06's bands with spin–orbit coupling, as our own script fitted them to its levels and r²SCAN's", "program": "The DFT code and BoltzTraP2 26.3.1", "known_error": "In our tests on five undoped semimetals at 300 K, it had the wrong sign in two, and missed the measured coefficients by 8 to 79 μV/K, while it gave another, Fe₂VAl, a false gap of about 1 eV. In later tests with the DFT code on ScAs and WSi₂, whose bands overlap by over 1 eV, it had the right signs, and missed their small coefficients by up to 7 μV/K. Our only test on a doped crystal whose bands overlap by over 0.1 eV in r²SCAN was Cu₃SbSe₄, which is really a semiconductor, and there it missed measured coefficients by up to 370 μV/K."}, "notes": ["BoltzTraP2 interpolated the bands from 825 k-points that symmetry leaves distinct, and misses further points near the edges by about 3 meV.", "Each mass is that of one parabolic band with as many electrons and the same conductivity or Seebeck coefficient. Those are of the electrons alone, and count the undoped crystal's own among them.", "The values without an axis are for grains of all orientations side by side.", "While one sign of carrier conducts, the coefficient depends on how the relaxation time changes with energy, and not on its length. The second set of values has scattering in proportion to the density of states, which in doped crystals missed measurements by more, nearly always falling short, and sometimes had the wrong sign. Among undoped semimetals it had the measured sign in CoSi, NbP, NbAs, TaAs and ScAs, but on r²SCAN's bands not in Fe₂VAl.", "Doping only moves the Fermi level in the static crystal's bands, which is crude at 10²¹ per cm³. Phonon drag and polarons are left out, and whether the crystal can be so doped or so heated isn't calculated."], "caution": "Some of these results are doubtful; see the notes after them.", "values": {"net_doping_per_cm3": [1e+18, 1e+19, 1e+20, 1e+21], "seebeck_coefficient_microvolt_per_K": {"300 K": [-6, -6, -6, -8], "600 K": [-12, -12, -12, -21], "900 K": [-18, -18, -20, -31]}, "seebeck_coefficient_with_scattering_by_density_of_states_microvolt_per_K": {"300 K": [2, 2, 3, 20], "600 K": [12, 12, 13, 30], "900 K": [23, 23, 24, 34]}, "seebeck_coefficient_by_axis_microvolt_per_K": {"a": {"300 K": [3, 3, 3, 6], "600 K": [8, 8, 8, 10], "900 K": [15, 15, 14, 14]}, "b": {"300 K": [-34, -34, -34, -34], "600 K": [-69, -69, -69, -73], "900 K": [-101, -101, -101, -98]}, "c": {"300 K": [-7, -7, -7, -8], "600 K": [-15, -15, -15, -23], "900 K": [-24, -25, -25, -35]}}, "conductivity_over_relaxation_time_1e18_per_ohm_m_s": {"300 K": [85, 85, 87, 96], "600 K": [86, 86, 87, 98], "900 K": [87, 87, 88, 99]}, "conductivity_over_relaxation_time_by_axis_1e18_per_ohm_m_s": {"a": {"300 K": [90, 90, 89, 82], "600 K": [90, 90, 89, 83], "900 K": [91, 91, 90, 84]}, "b": {"300 K": [23, 23, 25, 43], "600 K": [24, 24, 26, 45], "900 K": [26, 26, 27, 45]}, "c": {"300 K": [140, 140, 150, 160], "600 K": [140, 140, 150, 170], "900 K": [140, 140, 150, 170]}}, "undoped_seebeck_coefficient_microvolt_per_K": {"300 K": -6, "600 K": -12, "900 K": -18}, "undoped_seebeck_coefficient_with_scattering_by_density_of_states_microvolt_per_K": {"300 K": 2, "600 K": 12, "900 K": 23}, "undoped_seebeck_coefficient_by_axis_microvolt_per_K": {"a": {"300 K": 3, "600 K": 8, "900 K": 15}, "b": {"300 K": -34, "600 K": -69, "900 K": -101}, "c": {"300 K": -7, "600 K": -15, "900 K": -24}}, "undoped_conductivity_over_relaxation_time_1e18_per_ohm_m_s": {"300 K": 85, "600 K": 86, "900 K": 87}, "undoped_conductivity_over_relaxation_time_by_axis_1e18_per_ohm_m_s": {"a": {"300 K": 90, "600 K": 90, "900 K": 91}, "b": {"300 K": 23, "600 K": 24, "900 K": 26}, "c": {"300 K": 140, "600 K": 140, "900 K": 140}}, "undoped_carriers_of_each_sign_per_cm3": {"300 K": 4.4e+20, "600 K": 4.8e+20, "900 K": 5.6e+20}, "fermi_level_above_the_conduction_band_bottom_eV": {"300 K": [0.3, 0.3, 0.31, 0.44], "600 K": [0.29, 0.29, 0.31, 0.43], "900 K": [0.28, 0.28, 0.29, 0.41]}, "conductivity_mass_in_electron_masses": {"300 K": [0.31, 0.31, 0.32, 0.43], "600 K": [0.34, 0.34, 0.35, 0.46], "900 K": [0.39, 0.39, 0.4, 0.5]}, "seebeck_mass_in_electron_masses": {"300 K": [0.76, 0.76, 0.78, 0.99], "600 K": [0.81, 0.81, 0.84, 1.1], "900 K": [0.91, 0.91, 0.93, 1.2]}, "highest_power_factor_over_relaxation_time_1e10_W_per_m_K2_s": {"300 K": 0.57, "600 K": 4.3, "900 K": 9.5}, "doping_at_that_power_factor_per_cm3": {"300 K": 1e+21, "600 K": 1e+21, "900 K": 1e+21}, "seebeck_coefficient_at_that_power_factor_microvolt_per_K": {"300 K": -8, "600 K": -21, "900 K": -31}, "overlap_of_these_bands_eV": 0.62}, "structure": {"cell": {"a": 5.388, "b": 12.736, "c": 4.867}, "sites": [["Ba", "4c", 0, 0.1318, 0.25], ["Pb", "4c", 0, 0.422, 0.25]], "relaxed_in": "r²SCAN", "starting_structure": "a calculated one from the Materials Project"}, "ground_state": {"method": "r²SCAN", "program": "dft", "energy_above_hull_meV_per_atom": 0, "magnetic_order": "none"}, "notes_on_the_results": {"notes": ["The bands are r²SCAN's, corrected by a fit to HSE06's own levels at 63 k-points. Near the edges the fit misses a point that is left out of it by about 4 meV, on average.", "The bands have an overlap of 0.62 eV, against an overlap of 0.56 eV in r²SCAN with spin–orbit coupling. A narrow gap or an overlap can change much with the method, and these results with it.", "Within 0.3 eV of their bottom, the conduction bands have minima at a point near k = (0.24, 0.99, 0) (2 valleys) and at a point near k = (0, 0, 0.36) (2 valleys, 0.10 eV higher). Here k is in the reciprocal axes of the conventional cell. Valleys with a barrier of under 15 meV between them count as one.", "If the real crystal has a gap, even HSE06 may leave it too narrow or closed, since the structure was relaxed without one, which can move the bonds that set it.", "The undoped crystal's own electrons and holes change the coefficient by 10 μV/K or more up to 10²¹ per cm³ at 300 K, up to 10²¹ at 600 K and up to 10²¹ at 900 K, and the second set's often at heavier doping and lower temperature too. Those values hang on the overlap, and on giving electrons and holes the same relaxation time.", "The undoped values hang on the overlap, and the coefficient above all on the assumption that electrons and holes have the same relaxation time. At 300, 600 and 900 K the two sets disagree even in its sign, so the bands alone don't settle it.", "The highest power factor is sought among the dopings of 10¹⁷ to 10²¹ per cm³ that give the coefficient the carriers' own sign, and leave the Fermi level within 0.5 eV of the overlap. At 300, 600 and 900 K it is still rising at one of those limits. At 300, 600 and 900 K its coefficient is under 100 μV/K in size, so the carriers' own conduction of heat would leave a poor thermoelectric."]}, "run_times": {"this_property": ["r²SCAN+SOC single point with band energies, 10 runs (4 atoms, 336 k-points): from 7 s (bands at 16 k-points) to 53 s (bands at 142 k-points) on 16 vCPUs, summing to 3.6 min.", "Gaussian-process model of a hybrid's correction to the bands, 3 runs: 1 to 2 s each on 4 vCPUs (AMD EPYC), summing to 4 s.", "HSE06+SOC single point with band energies, 2 runs (4 atoms, 48 k-points, light settings): 37 s (bands at 20 k-points) and 51 s (bands at 27 k-points) on 16 vCPUs (AMD EPYC).", "BoltzTraP2, band interpolation and Boltzmann transport (4 atoms, 6 bands, 825 irreducible k-points): 22 s on 4 vCPUs (AMD EPYC).", "BoltzTraP2, band interpolation and search for valleys (4 atoms, 6 bands, 825 irreducible k-points): 19 s on 4 vCPUs (AMD EPYC).", "Together these used 84 vCPU-minutes."]}}